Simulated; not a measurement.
{"formula": "La2CuTiS5", "space_group": "Cmc2_1", "property": "orbital make-up of the electronic states", "method": {"name": "r²SCAN, with Löwdin's projections of the states", "program": "our DFT code", "known_error": "In our tests on 61 crystals, our DFT code and VASP agreed within 0.05 eV on a centre and 1 point on a share nine times in ten, but another choice of orbitals often changes a share by 10 to 60% of itself, and typically moves a centre by 0.1 eV, or by 0.3 for an early metal's d and 0.7 for a metal's p."}, "notes": ["Our DFT code projects the states on free atoms' orbitals, made orthogonal by Löwdin's method, and our own script averages over energy, so counts and shares are approximate.", "A shell's centre is the mean energy of the middle 80% of its filled states, over all its element's atoms, and its marks are the means around their 10% and 90% points. Its count includes its share of the bonds, so a formally empty shell has one too.", "The shares of the highest filled and the lowest empty state are means over any states that are degenerate with them. Those within 0.3 eV can differ, since a flatter band nearby can outweigh that state.", "The rest of the states lies in shells that aren't named, such as most elements' outer s, or in no orbital, as between the atoms. Most metals' empty p shells aren't projected on, so their neighbours' counts and shares take in part of that weight.", "The d shell of La is wide enough to take in part of the neighbours' states, so its weight in the filled states can be too high.", "The f shell of La is empty in the free atom, so its count is mixed in from other states, and its weight in the filled states depends much on the projection.", "r²SCAN puts the empty f levels of La too low, so their share of the lowest empty states can be too high.", "The remaining notes are on the crystal's structure and ground state.", "r²SCAN can choose the wrong magnetic order, or give one to a crystal that really has none."], "caution": "The crystal's structure or ground state is in some doubt; see the notes after the results.", "values": {"filled_shells": {"La 5d": {"electrons_per_atom": 1.8, "centre_eV": null, "lower_mark_eV": null, "upper_mark_eV": -1.8}, "La 4f": {"electrons_per_atom": 0.2, "centre_eV": -2.55, "lower_mark_eV": -4.3, "upper_mark_eV": -0.8}, "Cu 3d": {"electrons_per_atom": 9.6, "centre_eV": -2.51, "lower_mark_eV": -4.3, "upper_mark_eV": -1.1}, "Ti 3d": {"electrons_per_atom": 2.7, "centre_eV": -2.44, "lower_mark_eV": -6.7, "upper_mark_eV": -0.1}, "S 3p": {"electrons_per_atom": 4.7, "centre_eV": -3.55, "lower_mark_eV": -5.2, "upper_mark_eV": -1.6}}, "shares_within_0.3_eV_of_the_valence_band_top_percent": {"Ti 3d": 69, "S 3p": 15, "Cu 3d": 6, "La 5d": 5, "La 4f": 3, "the rest": 3}, "shares_within_0.3_eV_of_the_conduction_band_bottom_percent": {"Ti 3d": 58, "La 5d": 17, "S 3p": 11, "La 4f": 6, "Cu 3d": 2, "the rest": 5}, "shares_of_the_highest_filled_state_percent": {"Ti 3d": 80, "S 3p": 11, "La 5d": 3, "La 4f": 2, "Cu 3d": 1, "the rest": 2}, "shares_of_the_lowest_empty_state_percent": {"La 5d": 47, "Ti 3d": 32, "La 4f": 7, "S 3p": 7, "Cu 3d": 1, "the rest": 6}}, "structure": {"cell": {"a": 3.908, "b": 16.566, "c": 11.48}, "sites": [["La", "4a", 0, 0.1168, 0], ["La", "4a", 0, 0.128, 0.3845], ["Cu", "4a", 0, 0.434, 0.2494], ["Ti", "4a", 0, 0.1914, 0.6823], ["S", "4a", 0, 0.0513, 0.6478], ["S", "4a", 0, 0.2922, 0.036], ["S", "4a", 0, 0.3055, 0.3294], ["S", "4a", 0, 0.3474, 0.6887], ["S", "4a", 0, 0.4983, 0.9208]], "relaxed_in": "r²SCAN", "starting_structure": "a calculated one from the Alexandria database"}, "ground_state": {"method": "r²SCAN", "program": "our DFT code", "energy_above_hull_meV_per_atom": 14, "magnetic_order": "antiferromagnetic"}, "notes_on_the_results": {"notes": ["Part of La 5d lies far down, among the s bands, which pull its lower mark down to −12.6 eV, and can pull its centre too, which comes out at −4.60 eV, so neither is given as a value.", "Energies are from the valence-band top, and states are counted down to −12 eV, or −17 for La 5d, Ti 3d and S 3p. A shell may have gaps between its marks, so its centre is a mean and needn't be a level. Weight in a distant band can pull a mark far out, and the centre too.", "The remaining notes are on the crystal's structure and ground state.", "Without a U, the gap in r²SCAN of a compound with moments on an open d shell can be several times too narrow."]}, "run_times": {"this_property": ["Our DFT code, r²SCAN single point with density of states (36 atoms, 48 k-points, 280-point k-mesh for the density of states, spin-polarised): 10 min on 16 vCPUs (AMD EPYC)."]}}